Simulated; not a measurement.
{"film": "IrAl", "face": "IrAl(110)", "precursor": "Ir(EtCp)(cod)", "co_reactants": ["Al(CH3)2Cl", "H2"], "abbreviations": {"EtCpH": "1-ethylcyclopentadiene, C7H10", "EtCp": "ethylcyclopentadienyl, C7H9", "cod": "1,5-cyclooctadiene, C8H12"}, "about": "A calculated cycle of thermal atomic layer deposition (ALD), in growth on one face of the film itself, so it says nothing of nucleation on another material. Its values are calculated, and use a measurement only where they say so. The precursor and the process may never have been tried, and volatility wasn't calculated. * marks an adsorbed species, (g) a gas and (s) a solid. Formulas show which atoms are joined, and no multiple bonds.", "caveat": "In rev-vdW-DF2's tests of this slab with Cl, CO and an adatom, a finer k-mesh than the energies' moved an energy of adsorption by up to 0.04 eV (2.2%), a wider cell (where the site was the same) by 0.02 eV (1.0%), and more held layers by 0.08 eV (4.1%), where the percentages are of those energies' mean size.", "series": ["Thermal ALD on IrAl(110) with Al(CH3)2Cl and then H2, in which the metal's precursor changes", "Thermal ALD on IrAl(110) from Ir(EtCp)(cod), in which the co-reactant changes", "Thermal ALD from Ir(EtCp)(cod) and Al(CH3)2Cl and then H2, in which the film or its face changes"], "conditions": "Ir(EtCp)(cod) at 10 Pa for 2 s, then Al(CH3)2Cl at 100 Pa for 10 s, then H2 at 100 Pa for 10 s, each followed by 5 s in vacuum. Single Al(CH3)2Cl units are in equilibrium with larger molecules, which are taken to land as such units with no barrier.", "method": {"slab": "The slab was cut from the crystal at rev-vdW-DF2's lattice (a = 3.006 Å), and is 6.5 Å thick, with its lowest 50% of atoms held and Al and Ir outermost. In rev-vdW-DF2 it had the lowest surface energy, by only 1 to 3%, of 8 endings of 5 low-index faces that aren't polar, each in its smallest cell, at chemical potentials midway between those of the film's equilibria with its two neighbouring solids.", "dft": "Plane-wave PAW DFT in our DFT code. Each adsorbed fragment and each step was calculated alone on a slab about 11 to 14 Å wide. Learned potentials proposed poses and paths, and rev-vdW-DF2 gave the structures and the adsorbates' harmonic vibrations. r²SCAN+rVV10, optB88-vdW and RPBE are single points on those. optB88-vdW is close kin to rev-vdW-DF2, so their agreement shows little. RPBE has no dispersion, and can leave a molecule unbound on those structures, which acts as a false barrier to its landing, so its kinetics means little for bulky precursors.", "network": "The steps were listed by rule: the loss of each ligand, the scissions of small fragments, chosen transfers of H and of ligands, and the ways to volatile products. A step outside that list may be faster. A metal complex or silane that any of our cycles doses is taken only in the pose in which it lands, even where a step makes it on the face. Some have a form that is lower by 0.2 to about 2 eV, so such a step can be far too slow. A larger ligand breaks down only by the one or two routes that a rough search with the learned potential PET-MAD found easiest, and takes H in one order. That choice matters: for one Ru precursor, adding other cycles' carbon fragments cut the growth 7 to 600 times, and the precursor's own deposition thousands of times. The co-reactant by itself runs on all this cycle's steps, which depend on the precursor's ligands, so its own deposit, and whether growth counts as self-limited, can differ greatly between cycles on one face.", "rates": "Harmonic transition-state theory, on the adsorbates' own modes less a saddle's lowest, with those under 50 cm⁻¹ raised to that, and ideal gases with their full entropy. There's no tunnelling, and equivalent paths count once. Diffusion and a molecule's landing in its adsorbed state are assumed to have no barrier. An atom joins or leaves a solid, with no barrier, as a bare adatom. On a flat face a lone one usually lies well above the solid, so the last ligand may leave more easily at a real step or island. A metal atom can also do so with one of the face's O, as at a kink, and in a further run with one halogen. Either can give etching, which may or may not be real. Where DFT's layers of a compound film's own elements, or of Al or Zn, gather into islands, atoms also pass straight between those and the solids, which can speed etching as well as growth, though a step's values are a lone adatom's. Other atoms first have to leave theirs.", "simulation": "Our own mean-field rate equations, with 15 sites a nm² and nothing fitted to measurements, ran from the clean face for up to 100 cycles. Residues can go on building up for thousands, so even a growth that isn't marked as still changing may later fall, or stop. By-products never return, one with a metal, Si or B but no C or H leaves no faster than its vapour pressure in that functional allows (where it isn't also a reactant, and the calculated solids and 100 Pa of O2 can make it up; RPBE's is often many powers of ten above the others', and can give false etching), and the face keeps its structure. In a cycle, residues stay on top and block the face, and a solid that their chemical potentials favour is only noted. The precursor was also run by itself, on the steps that all its cycles on this face share, and once more with its metal's carbides, nitrides, oxides and phosphides free to grow and one atomic layer of the film within reach. Any carbon of its own can also become graphite, with no barrier, in a third such run, and in no other. In those three its own O, and its N except on a nitride, are crowded as its other fragments are. No other solid has a surface of its own, so the model can miss the growth of an oxide that ends a real window. The cycles ended sooner only where they repeated exactly, or were very slow to integrate. Any others are marked as still changing if their deposit varied by over 5% plus 0.005 atoms a nm² in the last 30, unless they swing. A swing's mean can depend on the time steps. The metal and each calculated compound of the film's two elements can grow, with no barrier to nucleation or to mixing, though a bare metal atom reaches a compound only through its pure solid, and one atomic layer of the earlier film can react in each cycle, or in the whole of a reactant's run by itself. Many windows rest on that depth. Bare foreign adatoms that are under 1e-20 a site name no solid, unless the face also holds islands of them, or bare carbon chains. A gas whose solids weren't calculated is assumed to have another halide's vapour pressure: IrCl3 takes IrI3's. In rev-vdW-DF2 at 300 °C, 37 pairs of one metal's like chlorides, bromides and iodides, of which at least one was under 100 Pa, differed by a mean 0.8 powers of ten (6% of the free energy of vaporisation), and Mo's and Rh's fluorides by up to 4.", "crowding": "A fragment's binding weakens as in DFT's layers of it, or of one with the same two or more atoms other than H, and steeply beyond the densest, which a small cell can make too sharp for a large ligand. Any other, and NH3, is raised by the layer's spreading pressure times its van der Waals footprint, and if it's volatile by at most its binding. Any attraction in DFT's layers is left out, unless single atoms gather into islands. A gas with a calculated vapour pressure counts as volatile above 1e-4 Pa, a sharp switch that can itself start or stop the growth. Only this cycle's own layers lend their curves, so another cycle on this face may crowd the same fragment differently. A molecule that may lie on top of the layer takes almost no room, so one that evaporates slowly can pile up past a layer. A metal complex's saddle is raised as its reactants are, and any other by the mean of its two sides. There are no hydrogen bonds between unlike species, so NH3 and H2O are hindered too much. In 5678 of our rev-vdW-DF2 calculations of a fragment or a saddle in a layer of another, made after this rule was chosen, the mean rise was 0.52 eV, and 0.80 eV by this rule, whose mean error was 0.50 eV (77% of the rises' mean size). 40% of those layers were of O, CO, Cl or F, and 75% on pure metals. A full layer can jam, since a step's products need their whole size in it, which can give a false lack of growth. Growth can be very sensitive to those sizes: making one residue 7% smaller cut one cycle's a hundredfold, and giving fragments that differ only in H their own sizes, in place of one, moved some onsets by over 200 K, in several functionals alike. The model also assumes that H crowds only H, that bare metal atoms crowd only each other, that a co-reactant's own O, N, halogen, Si, B, Al or Zn species crowd only each other (but for O beside a halide or oxide precursor), and that all the rest crowd each other. In DFT's layers those groups do crowd each other. The assumption stands in for a real layer's defects and for reactions on top of it, so the groups' amounts can add up to more than a real face holds. One further run has a single group. Where a layer was calculated in two cells, and its lone fragment binds more strongly in the wider one than in the narrower, that gain is left out, as is any smaller repulsion."}, "checks_against_measurements": ["This model missed our pass mark against published processes (70% of each outcome right, and temperatures within 50 K, better than guessing their median and 75% in order). So did an earlier version, whose cases guided its changes. It ran at its own doses, on flat faces, and is fitted to no case, but wasn't built blind to any. Growth counted, self-limited or not, at any temperature that the paper tried, unless one foreign solid stayed favoured. The figures are rev-vdW-DF2's. Its new cases are too few for a pass. Of 6 processes that grew the metal, it grew it in 3, but all of those are just old cases with one more dose. In 6 that grew an oxide or a nitride, it grew no metal, but nothing else either. For 7 precursors, its temperatures of decomposition were a mean 219 K from the published ones (42% of the absolute temperature; +162 K with its sign), or 120 K (23%; +40 K) if their carbon can become graphite, against 85 K for guessing their median. Many of the published ones are only upper bounds, and one is disputed. On the old cases, which are no test of the changes, it grew the metal in 19 of the 24 that did (RPBE in 4, and rev-vdW-DF2 in 2 if every adsorbate crowds every other), and wrongly in 3 of the 11 that didn't. It was off by 78 K (16%; +58 K) in 18 lowest reported temperatures of growth, against 47 K for guessing, and by 267 K (50%; +255 K) in 8 of decomposition, or 126 K (24%; +37 K) with graphite, against 86 K. Temperatures outside 50 to 650 °C count as those ends, and without graphite 9 of the 15 precursors didn't decompose below 650 °C. Most of the processes that grew the metal burn the ligands of Ru, Rh or Ir, and none confirms the model's growth from a chloride, or of a silicide or an aluminide.", "Against the tabulated enthalpies of 26 whole reactions of 12 precursors (halides, carbonyls and RuO₄), for each molecule of precursor, the mean absolute error was 1.57 eV (47% of the mean size) in rev-vdW-DF2, 1.59 (47%) in r²SCAN+rVV10, 1.94 (57%) in optB88-vdW and 1.76 (52%) in RPBE. Every one was too far uphill in every method, so the methods' spread doesn't show this error. VASP repeated three of them in all but RPBE, and was a further 0.05 to 0.36 eV uphill (2% to 13% of the error). In rev-vdW-DF2, 93 differences between them of over 0.3 eV (5.1 on average) were 15% off, and 95% had the right sign. So rev-vdW-DF2 missed our pass mark (0.5 eV and 15%). For 3 that burn two precursors' ligands, the mean absolute error was 5.53 eV (8.9% of the mean size) in rev-vdW-DF2, 4.46 (7.1%) in r²SCAN+rVV10, 5.67 (9.1%) in optB88-vdW and 4.88 (7.8%) in RPBE. So rev-vdW-DF2 missed our pass mark (the same).", "Against 15 barriers of small molecules on Ru, Rh, Ir and NiAl, derived from measurements (three are those of functionals that match molecular beams, one of them RPBE), the mean absolute error was 0.41 eV (46% of the mean size) in rev-vdW-DF2, 0.50 (55%) in r²SCAN+rVV10, 0.35 (39%) in optB88-vdW and 0.16 (18%) in RPBE. On average rev-vdW-DF2 put the 7 from the gas 0.56 eV (77%) too low, the 5 splittings on the surface 0.29 eV (31%) too low and the 3 recombinations 0.28 eV (22%) too high. In rev-vdW-DF2, 29 differences between them of over 0.2 eV (0.87 on average) were 58% off, and 86% had the right sign. So rev-vdW-DF2 missed our pass mark (0.2 eV and 25%, with differences under 50% off and 85% right in sign). RPBE met it. Trends between faces are barely tested. No measured case had a halogen, a precursor or a large ligand, or was on Mo or a silicide.", "Against 9 binding energies of H, O and small molecules on Ru, Rh and Ir, derived from measurements, the mean absolute error was 0.33 eV (29% of the mean size) in rev-vdW-DF2, 0.49 (43%) in r²SCAN+rVV10, 0.33 (29%) in optB88-vdW and 0.29 (25%) in RPBE. In rev-vdW-DF2, all of them were too strong. RPBE's error is mostly that of NH₃ and two alkanes, which it binds too weakly or not at all. In rev-vdW-DF2, 7 differences between them of over 0.2 eV (0.61 on average) were 25% off, and 100% had the right sign. So rev-vdW-DF2 missed our pass mark (0.2 eV and 25%, with differences under 50% off and 85% right in sign). Trends between faces are barely tested. No measured case had a halogen, a precursor or a large ligand, or was on Mo or a compound."], "this_network": {"fragments": 114, "steps": {"with a saddle": 136, "with no saddle on their lowest proposed path": 3, "with an estimated top": 8, "dropped, since a fragment of theirs falls apart by itself": 1}, "layers": 13}, "how_steps_are_given": "Each functional's list is the reaction energy and the barrier (electronic, in eV), and log10 of the rate constant per second at 200, 300 and 400 °C. All are for the bare face, and count from reactants that lie apart, so crowding changes them. A rate is the constant times each reactant's coverage, and a landing's is for one site at its dose's pressure. The bonds and the prefactor are rev-vdW-DF2's, and the prefactor goes with the electronic barrier at 300 °C. The lists of fastest steps rank only scissions, chosen transfers and desorption, and not additions or most other reverse steps, which may be faster.", "cycle": {"simulation": "rev-vdW-DF2's at 500 °C", "outcome": "self-limited growth, off the film's composition, with solid C favoured", "its last cycle's balance for each Ir atom, to two figures, without traces but with side reactions, which an endless supply of gas can make huge": "Ir(EtCp)(cod)(g) + 180 Al(CH3)2Cl(g) → 0.011 Ir2Al9(s) + 0.2 IrAl3(s) + 0.78 IrAl(s) + 0.54 Al(CH3)Cl2(g) + 0.46 AlCl3(g) + 180 AlCl(g) + 0.45 cyclo[C(CHCH3)CHCHCHCH](g) + 2.1 cyclo[C(CCH2)CHCHCHCH](g) + 26 C2H4(g) + 56 C2H2(g) + 140 H2(g) + 170 CH3(g) + 17 CH4(g)", "route": "One closed route along that cycle's net flows, for one unit of IrAl. Others run beside it, so its net reaction needn't be the balance. On balance this route takes up no H2.", "net": {"reaction": "Ir(EtCp)(cod)(g) + 3/2 Al(CH3)2Cl(g) → IrAl(s) + 1/2 AlCl3(g) + cyclo[C(CCH2)CHCHCHCH](g) + 4 C2H4(g) + 1/4 C2H2(g) + 5/2 CH3(g)", "electronic energy, and free energy at 200, 300 and 400 °C with each gas at 1 bar, in eV": {"rev-vdW-DF2": [7.91, 2.83, 1.9, 0.98], "r²SCAN+rVV10": [7.76, 2.67, 1.74, 0.82], "optB88-vdW": [7.68, 2.6, 1.67, 0.75], "RPBE": [6.26, 1.18, 0.25, -0.67]}, "agreement": "The functionals agree on the sign at 300 °C, where they differ by up to 1.65 eV, or 119% of its mean size.", "by_other_methods": {"about": "Enthalpy at 298 K, partly from measurement. The gases and the solid's free atoms are in each method, in Gaussians, with rev-vdW-DF2's vibrations. The atoms condense by their elements' measured enthalpies of sublimation (CRC Handbook, 2000), and a compound forms from its elements in rev-vdW-DF2. It has no spin–orbit coupling, whose lowering of a heavy atom would put deposition further downhill. No rate or simulation uses it. Against the tabulated enthalpies of 12 reductions of gaseous halides and oxides by H₂, the mean absolute error was 0.46 eV (20% of the mean size) in ωB97M-V, 0.55 (23%) in ωB97M(2) and 0.35 (15%) in CCSD(T). So ωB97M-V missed our pass mark (0.5 eV and 15%). On the 26 reactions by which the slabs' methods were checked, the mean absolute error was 0.72 eV (21% of the mean size) in ωB97M-V, 0.85 (25%) in ωB97M(2) and 0.32 (9.4%) in CCSD(T). On the 3 that burn ligands, the mean absolute error was 1.68 eV (2.7% of the mean size) in ωB97M-V, 1.68 (2.7%) in ωB97M(2) and 0.32 (2.1%) in CCSD(T) (on the 1 that gave a value). No scored case had Rh or Ir.", "enthalpy_at_25_°C_eV": {"CCSD(T)": 7.8, "ωB97M-V": 7.92, "ωB97M(2)": 8.85}}}, "doses": [{"dose": "Ir(EtCp)(cod)", "sum": "Ir(EtCp)(cod)(g) + Al* → IrAl(s) + 4/3 CCCHCCC* + CCHCHCC* + 53/6 H2(g) + C2*", "steps": [{"step": "Ir(EtCp)(cod)(g) → Ir(EtCp)(cod)*", "rev-vdW-DF2": [-0.97, 0.0, 3.6, 3.6, 3.5], "r²SCAN+rVV10": [-1.15, 0.0, 3.6, 3.6, 3.5], "optB88-vdW": [-1.14, 0.0, 3.6, 3.6, 3.5], "RPBE": [0.47, 0.47, -6.7, -5.7, -4.9]}, {"step": "Ir(EtCp)(cod)* → Ir(cyclo[CH2CH2CHCHCH2CHCHCH])(EtCp)* + H*", "rev-vdW-DF2": [-1.5, 0.48, 8.6, 9.3, 9.9], "r²SCAN+rVV10": [-1.84, 0.39, 9.5, 10.1, 10.6], "optB88-vdW": [-1.13, 0.6, 7.4, 8.4, 9.1], "RPBE": [0.05, 0.61, 7.3, 8.3, 9.0], "bonds_at_the_saddle": "C–H 1.64 Å", "log10_prefactor": 13.6}, {"step": "Ir(cyclo[CH2CH2CHCHCH2CHCHCH])(EtCp)* → Ir(EtCp)* + cyclo[CH2CH2CHCHCH2CHCHCH]*", "rev-vdW-DF2": [-0.29, 0.83, 3.6, 5.3, 6.5], "r²SCAN+rVV10": [-0.41, 0.85, 3.4, 5.1, 6.3], "optB88-vdW": [-0.37, 0.75, 4.5, 6.0, 7.1], "RPBE": [-0.82, 0.41, 8.0, 8.9, 9.6], "bonds_at_the_saddle": "Ir–C 2.55 Å", "log10_prefactor": 12.6}, {"step": "cyclo[CH2CH2CHCHCH2CHCHCH]* → cyclo[CCH2CH2CHCHCHCH2CH]* + H*", "rev-vdW-DF2": [-0.26, 0.43, 10.0, 10.5, 10.9], "r²SCAN+rVV10": [-0.32, 0.38, 10.5, 10.9, 11.2], "optB88-vdW": [-0.14, 0.59, 8.4, 9.2, 9.7], "RPBE": [-0.17, 0.54, 8.9, 9.6, 10.1], "bonds_at_the_saddle": "C–H 1.52 Å", "log10_prefactor": 14.3}, {"step": "cyclo[CCH2CH2CHCHCHCH2CH]* → cyclo[CCCH2CH2CHCHCHCH2]* + H*", "rev-vdW-DF2": [-0.64, 0.03, 13.0, 13.1, 13.1], "r²SCAN+rVV10": [-0.65, 0.01, 13.0, 13.1, 13.1], "optB88-vdW": [-0.65, 0.05, 13.0, 13.1, 13.1], "RPBE": [-0.62, 0.04, 13.0, 13.1, 13.1], "bonds_at_the_saddle": "C–H 1.42 Å", "log10_prefactor": 13.3}, {"step": "cyclo[CCCH2CH2CHCHCHCH2]* → cyclo[CCCH2CHCHCHCHCH2]* + H*", "rev-vdW-DF2": [-0.54, 0.82, 6.0, 7.3, 8.2], "r²SCAN+rVV10": [-0.68, 0.82, 6.0, 7.3, 8.2], "optB88-vdW": [-0.45, 0.78, 6.4, 7.6, 8.5], "RPBE": [-0.44, 0.81, 6.1, 7.4, 8.3], "bonds_at_the_saddle": "C–H 1.52 Å", "log10_prefactor": 14.5}, {"step": "Ir(EtCp)* → Ir(cyclo[C(CHCH3)CHCHCHCH])* + H*", "rev-vdW-DF2": [-0.14, 0.61, 7.7, 8.5, 9.1], "r²SCAN+rVV10": [-0.3, 0.63, 7.5, 8.3, 9.0], "optB88-vdW": [0.12, 0.65, 7.3, 8.2, 8.8], "RPBE": [0.34, 0.8, 5.6, 6.8, 7.7], "bonds_at_the_saddle": "C–H 1.67 Å", "log10_prefactor": 13.9}, {"step": "cyclo[CCCH2CHCHCHCHCH2]* → cyclo[CCCH2CHCHCHCHCH]* + H*", "rev-vdW-DF2": [0.22, 1.67, -2.7, 0.1, 2.2], "r²SCAN+rVV10": [0.28, 1.73, -3.4, -0.4, 1.7], "optB88-vdW": [0.18, 1.68, -2.9, 0.0, 2.1], "RPBE": [0.2, 1.72, -3.2, -0.3, 1.8], "bonds_at_the_saddle": "C–H 1.53 Å", "log10_prefactor": 14.8}, {"step": "Ir(cyclo[C(CHCH3)CHCHCHCH])* → Ir* + cyclo[C(CHCH3)CHCHCHCH]*", "rev-vdW-DF2": [0.77, 1.45, -1.6, 1.0, 2.9], "r²SCAN+rVV10": [0.91, 1.61, -3.3, -0.4, 1.7], "optB88-vdW": [0.64, 1.29, 0.1, 2.4, 4.1], "RPBE": [0.82, 1.75, -4.7, -1.5, 0.7], "bonds_at_the_saddle": "Ir–C 3.49 Å", "log10_prefactor": 13.8}, {"step": "cyclo[CCCH2CHCHCHCHCH]* → cyclo[CCCH2CHCHCCHCH]* + H*", "rev-vdW-DF2": [0.26, 1.39, 0.4, 2.7, 4.3], "r²SCAN+rVV10": [0.18, 1.37, 0.6, 2.8, 4.4], "optB88-vdW": [0.34, 1.51, -0.9, 1.6, 3.4], "RPBE": [0.29, 1.46, -0.4, 2.0, 3.8], "bonds_at_the_saddle": "C–H 1.70 Å", "log10_prefactor": 14.9}, {"step": "cyclo[CCCH2CHCHCCHCH]* → cyclo[CCCH2CHCCCHCH]* + H*", "rev-vdW-DF2": [-0.27, 1.09, 3.1, 5.0, 6.3], "r²SCAN+rVV10": [-0.42, 1.11, 2.8, 4.7, 6.1], "optB88-vdW": [-0.2, 1.12, 2.8, 4.7, 6.1], "RPBE": [-0.13, 1.12, 2.8, 4.7, 6.0], "bonds_at_the_saddle": "C–H 1.59 Å", "log10_prefactor": 14.5}, {"step": "cyclo[CCCH2CHCCCHCH]* → cyclo[CCCHCHCCCHCH]* + H*", "rev-vdW-DF2": [-0.07, 1.14, 2.5, 4.4, 5.7], "r²SCAN+rVV10": [-0.15, 1.09, 3.1, 4.9, 6.1], "optB88-vdW": [0.02, 1.25, 1.3, 3.4, 4.9], "RPBE": [-0.04, 1.18, 2.0, 4.0, 5.4], "bonds_at_the_saddle": "C–H 1.50 Å", "log10_prefactor": 14.4}, {"step": "cyclo[C(CHCH3)CHCHCHCH]* → cyclo[C(CHCH2)CHCHCHCH]* + H*", "rev-vdW-DF2": [-0.41, 0.58, 7.1, 7.9, 8.6], "r²SCAN+rVV10": [-0.53, 0.47, 8.2, 8.9, 9.4], "optB88-vdW": [-0.31, 0.71, 5.7, 6.8, 7.6], "RPBE": [-0.15, 0.81, 4.6, 5.9, 6.8], "bonds_at_the_saddle": "C–H 1.47 Å", "log10_prefactor": 13.0}, {"step": "cyclo[C(CHCH2)CHCHCHCH]* → cyclo[C(CCH2)CHCHCHCH]* + H*", "rev-vdW-DF2": [0.42, 1.03, 3.7, 5.4, 6.5], "r²SCAN+rVV10": [0.39, 1.03, 3.7, 5.4, 6.6], "optB88-vdW": [1.15, 2.4, 4.3, 5.7], "RPBE": [0.5, 1.13, 2.6, 4.5, 5.8], "bonds_at_the_saddle": "C–H 1.63 Å", "log10_prefactor": 14.4}, {"step": "cyclo[CCCHCHCCCHCH]* → CHCHCCCHCHCC*", "rev-vdW-DF2": [0.17, 1.91, -6.1, -2.6, -0.1], "r²SCAN+rVV10": [0.12, 2.1, -8.2, -4.3, -1.6], "optB88-vdW": [0.05, 1.81, -5.1, -1.8, 0.6], "RPBE": [-0.01, 1.79, -4.9, -1.6, 0.7], "bonds_at_the_saddle": "C–C 1.98 Å", "log10_prefactor": 14.2}, {"step": "cyclo[C(CCH2)CHCHCHCH]* → cyclo[C(CCH)CHCHCHCH]* + H*", "rev-vdW-DF2": [-0.01, 0.7, 6.8, 7.9, 8.7], "r²SCAN+rVV10": [-0.05, 0.69, 6.9, 7.9, 8.7], "optB88-vdW": [-0.07, 0.73, 6.5, 7.6, 8.4], "RPBE": [-0.13, 0.79, 5.9, 7.1, 8.0], "bonds_at_the_saddle": "C–H 1.54 Å", "log10_prefactor": 14.1}, {"step": "cyclo[C(CCH)CHCHCHCH]* → cyclo[C(CCH)CCHCHCH]* + H*", "rev-vdW-DF2": [-0.1, 0.55, 8.5, 9.3, 9.9], "r²SCAN+rVV10": [-0.16, 8.9, 9.7, 10.2], "optB88-vdW": [-0.07, 0.62, 7.8, 8.7, 9.4], "RPBE": [-0.16, 0.5, 9.1, 9.8, 10.3], "bonds_at_the_saddle": "C–H 1.53 Å", "log10_prefactor": 14.1}, {"step": "CHCHCCCHCHCC* → CCCHCHCC* + C2H2*", "rev-vdW-DF2": [0.04, 1.46, -1.7, 0.9, 2.8], "r²SCAN+rVV10": [-0.19, 1.46, -1.8, 0.9, 2.7], "optB88-vdW": [0.12, 1.53, -2.5, 0.3, 2.2], "RPBE": [0.05, 1.46, -1.7, 0.9, 2.7], "bonds_at_the_saddle": "C–C 2.12 Å", "log10_prefactor": 13.7}, {"step": "cyclo[C(CCH)CCHCHCH]* → cyclo[C(CC)CCHCHCH]* + H*", "rev-vdW-DF2": [0.35, 1.35, 0.2, 2.5, 4.2], "r²SCAN+rVV10": [0.3, 1.37, 0.1, 2.4, 4.1], "optB88-vdW": [0.39, 1.43, -0.6, 1.9, 3.6], "RPBE": [1.53, -1.6, 1.0, 2.9], "bonds_at_the_saddle": "C–H 1.43 Å", "log10_prefactor": 14.4}, {"step": "cyclo[C(CC)CCHCHCH]* → cyclo[CCCHCHCH]* + C2*", "rev-vdW-DF2": [0.31, 1.66, -4.0, -1.0, 1.1], "r²SCAN+rVV10": [0.23, 1.75, -5.0, -1.8, 0.5], "optB88-vdW": [0.22, 1.62, -3.6, -0.7, 1.4], "RPBE": [0.25, 1.66, -4.0, -1.0, 1.1], "bonds_at_the_saddle": "C–C 1.95 Å", "log10_prefactor": 13.6}, {"step": "cyclo[CCCHCHCH]* → CCHCHCHC*", "rev-vdW-DF2": [-0.34, 0.81, 4.7, 6.2, 7.2], "r²SCAN+rVV10": [-0.4, 0.86, 4.3, 5.8, 6.9], "optB88-vdW": [-0.27, 0.81, 4.8, 6.2, 7.2], "RPBE": [-0.35, 0.87, 4.1, 5.7, 6.8], "bonds_at_the_saddle": "C–C 2.25 Å", "log10_prefactor": 13.3}, {"step": "CCCHCHCC* → CCCHCCC* + H*", "rev-vdW-DF2": [0.93, 2.06, -6.4, -2.8, -0.3], "r²SCAN+rVV10": [1.01, 2.16, -7.5, -3.7, -1.0], "optB88-vdW": [0.92, 2.07, -6.5, -2.9, -0.3], "RPBE": [0.93, 2.2, -7.9, -4.1, -1.3], "bonds_at_the_saddle": "C–H 1.51 Å", "log10_prefactor": 15.3}, {"step": "CCHCHCHC* → CCHCHCC* + H*", "rev-vdW-DF2": [0.66, 1.93, -6.2, -2.8, -0.4], "r²SCAN+rVV10": [0.67, 1.96, -6.4, -3.0, -0.6], "optB88-vdW": [0.66, 1.97, -6.6, -3.2, -0.7], "RPBE": [0.85, 2.13, -8.3, -4.5, -1.9], "bonds_at_the_saddle": "C–H 1.36 Å", "log10_prefactor": 14.2}, {"step": "C2H2* → CHC* + H*", "rev-vdW-DF2": [0.52, 1.67, -2.4, 0.5, 2.6], "r²SCAN+rVV10": [0.47, 1.72, -2.9, 0.1, 2.2], "optB88-vdW": [0.55, 1.74, -3.1, -0.1, 2.0], "RPBE": [0.57, 1.69, -2.6, 0.3, 2.4], "bonds_at_the_saddle": "C–H 1.43 Å", "log10_prefactor": 15.2}, {"step": "CHC* → C2* + H*", "times": "2/3", "rev-vdW-DF2": [0.0, 1.06, 3.1, 4.9, 6.2], "r²SCAN+rVV10": [-0.06, 1.07, 3.0, 4.8, 6.1], "optB88-vdW": [0.0, 1.09, 2.7, 4.6, 5.9], "RPBE": [0.08, 1.14, 2.3, 4.2, 5.6], "bonds_at_the_saddle": "C–H 1.48 Å", "log10_prefactor": 14.2}, {"step": "CHC* + C2* → CCHCC*", "times": "1/3", "rev-vdW-DF2": [0.16, 1.29, -0.5, 1.8, 3.5], "r²SCAN+rVV10": [0.38, 1.48, -2.5, 0.2, 2.1], "optB88-vdW": [0.18, 1.31, -0.7, 1.7, 3.4], "RPBE": [0.03, 1.27, -0.3, 2.1, 3.7], "bonds_at_the_saddle": "C–C 2.02 Å", "log10_prefactor": 13.2}, {"step": "CCHCC* + C2* → CCCHCCC*", "times": "1/3", "rev-vdW-DF2": [-0.08, 1.36, -1.4, 1.2, 2.9], "r²SCAN+rVV10": [0.07, 1.49, -2.8, 0.0, 1.9], "optB88-vdW": [-0.15, 1.33, -1.1, 1.4, 3.1], "RPBE": [-0.25, 1.35, -1.2, 1.2, 3.0], "bonds_at_the_saddle": "C–C 2.06 Å", "log10_prefactor": 13.1}, {"step": "2 H* → H2*, with no saddle by assumption", "times": "53/6", "note": "Many starts of H2* fell apart as they relaxed on the learned potential PET-MAD, so the simulation lets it split and rejoin with no saddle, beside any path that has one. DFT didn't test that.", "reaction_energy_eV": {"rev-vdW-DF2": 1.2, "r²SCAN+rVV10": 1.43, "optB88-vdW": 1.09, "RPBE": 1.04}}, {"step": "H2* → H2(g)", "times": "53/6", "rev-vdW-DF2": [0.04, 0.04, 11.7, 11.6, 11.5], "r²SCAN+rVV10": [0.04, 0.04, 11.7, 11.6, 11.5], "optB88-vdW": [0.06, 0.06, 11.5, 11.5, 11.4], "RPBE": [-0.01, 0.0, 12.2, 12.0, 11.9], "log10_prefactor": 11.9}, {"step": "Ir* → Ir(s)", "reaction_energy_eV": {"rev-vdW-DF2": -1.71, "r²SCAN+rVV10": -1.82, "optB88-vdW": -1.55, "RPBE": -1.53}}, {"step": "1/3 Ir(s) + Al* → 1/3 IrAl3(s)", "times": "3", "reaction_energy_eV": {"rev-vdW-DF2": 0.01, "r²SCAN+rVV10": -0.05, "optB88-vdW": 0.0, "RPBE": -0.2}}, {"step": "1/2 IrAl3(s) → 1/2 IrAl(s) + Al*", "times": "2", "reaction_energy_eV": {"rev-vdW-DF2": -0.5, "r²SCAN+rVV10": -0.49, "optB88-vdW": -0.49, "RPBE": -0.29}}]}, {"dose": "Al(CH3)2Cl", "sum": "3/2 Al(CH3)2Cl(g) + CCHCHCC* + C2* → 1/2 AlCl3(g) + Al* + cyclo[C(CC)CCHCHCH]* + 1/4 C2H2(g) + 5/2 CH3(g)", "steps": [{"step": "Al(CH3)2Cl(g) → Al(CH3)2Cl*", "times": "3/2", "rev-vdW-DF2": [-1.93, 0.0, 4.7, 4.9, 4.8], "r²SCAN+rVV10": [-2.2, 0.0, 4.0, 4.8, 4.8], "optB88-vdW": [-1.87, 0.0, 4.5, 4.9, 4.8], "RPBE": [-0.87, 0.0, 4.9, 4.9, 4.8]}, {"step": "Al(CH3)2Cl* → Al(CH3)2* + Cl*", "rev-vdW-DF2": [0.28, 8.0, 8.9, 9.6], "r²SCAN+rVV10": [0.23, 0.5, 8.1, 9.0, 9.7], "optB88-vdW": [0.35, 0.56, 7.5, 8.5, 9.3], "RPBE": [0.3, 0.47, 8.4, 9.3, 9.9], "bonds_at_the_saddle": "Al–Cl 4.57 Å", "log10_prefactor": 13.4}, {"step": "Al(CH3)2Cl* → Al(CH3)Cl* + CH3*", "times": "1/2", "note": "Its top isn't a converged saddle, but is held where a learned potential's was.", "rev-vdW-DF2": [-0.21, 0.16, 12.4, 12.7, 12.9], "r²SCAN+rVV10": [-0.16, 0.23, 11.6, 12.1, 12.4], "optB88-vdW": [-0.23, 0.11, 12.9, 13.1, 13.1], "RPBE": [-0.32, 0.04, 13.0, 13.1, 13.1], "log10_prefactor": 14.1}, {"step": "Al(CH3)2* → Al(CH3)* + CH3*", "rev-vdW-DF2": [-0.39, 0.22, 11.0, 11.3, 11.6], "r²SCAN+rVV10": [-0.37, 0.15, 11.7, 11.9, 12.1], "optB88-vdW": [-0.41, 0.28, 10.4, 10.8, 11.1], "RPBE": [-0.46, 0.29, 10.2, 10.7, 11.0], "bonds_at_the_saddle": "Al–C 3.54 Å", "log10_prefactor": 13.2}, {"step": "Al(CH3)Cl* → AlCl* + CH3*", "times": "1/2", "note": "Its lowest proposed path had no saddle. Any further barrier is the height of a pose on that path over the lowest one.", "rev-vdW-DF2": [-0.11, 0.36, 8.8, 9.5, 10.0], "r²SCAN+rVV10": [-0.19, 0.21, 10.3, 10.8, 11.1], "optB88-vdW": [-0.04, 0.49, 7.3, 8.2, 8.9], "RPBE": [-0.11, 0.47, 7.6, 8.5, 9.1], "log10_prefactor": 12.6}, {"step": "Al(CH3)* → Al* + CH3*", "rev-vdW-DF2": [0.83, 1.61, -4.8, -1.8, 0.3], "r²SCAN+rVV10": [0.93, 1.88, -7.7, -4.2, -1.7], "optB88-vdW": [0.87, 1.64, -5.1, -2.0, 0.1], "RPBE": [1.12, 1.93, -8.1, -4.6, -2.1], "bonds_at_the_saddle": "Al–C 2.67 Å", "log10_prefactor": 12.4}, {"step": "AlCl* + Cl* → AlCl2*", "times": "1/2", "rev-vdW-DF2": [-0.11, 0.16, 10.7, 11.0, 11.2], "r²SCAN+rVV10": [-0.04, 0.18, 10.4, 10.8, 11.0], "optB88-vdW": [-0.19, 0.13, 11.1, 11.3, 11.5], "RPBE": [-0.18, 0.16, 10.7, 11.0, 11.2], "bonds_at_the_saddle": "Al–Cl 2.67 Å", "log10_prefactor": 12.4}, {"step": "AlCl2* + Cl* → AlCl3*", "times": "1/2", "rev-vdW-DF2": [0.02, 0.27, 9.2, 9.7, 10.1], "r²SCAN+rVV10": [0.01, 0.17, 10.4, 10.7, 10.9], "optB88-vdW": [-0.02, 0.3, 8.9, 9.5, 9.9], "RPBE": [0.01, 0.37, 8.2, 8.9, 9.4], "bonds_at_the_saddle": "Al–Cl 3.45 Å", "log10_prefactor": 12.2}, {"step": "AlCl3* → AlCl3(g)", "times": "1/2", "rev-vdW-DF2": [2.08, 2.08, -4.7, -1.1, 1.5], "r²SCAN+rVV10": [2.29, 2.29, -7.0, -2.9, -0.1], "optB88-vdW": [2.08, 2.08, -4.7, -1.1, 1.5], "RPBE": [1.08, 1.08, 5.9, 7.7, 9.0], "log10_prefactor": 17.2}, {"step": "CH3* → CH2* + H*", "times": "1/2", "rev-vdW-DF2": [-0.05, 0.48, 8.1, 8.8, 9.3], "r²SCAN+rVV10": [-0.17, 0.39, 9.1, 9.6, 10.0], "optB88-vdW": [0.07, 0.62, 6.6, 7.6, 8.2], "RPBE": [0.08, 0.59, 7.0, 7.8, 8.5], "bonds_at_the_saddle": "C–H 1.55 Å", "log10_prefactor": 13.0}, {"step": "CH2* → CH* + H*", "times": "1/2", "rev-vdW-DF2": [-0.15, 0.59, 7.9, 8.8, 9.5], "r²SCAN+rVV10": [-0.21, 0.63, 7.5, 8.5, 9.2], "optB88-vdW": [-0.09, 0.59, 7.9, 8.8, 9.5], "RPBE": [-0.16, 0.7, 6.7, 7.9, 8.7], "bonds_at_the_saddle": "C–H 1.48 Å", "log10_prefactor": 14.0}, {"step": "CCHCHCC* + H* → CCHCHCHC*", "rev-vdW-DF2": [-0.66, 1.27, -1.0, 1.3, 2.9], "r²SCAN+rVV10": [-0.67, 1.29, -1.2, 1.2, 2.8], "optB88-vdW": [-0.66, 1.31, -1.5, 0.9, 2.6], "RPBE": [-0.85, 1.28, -1.1, 1.2, 2.9], "bonds_at_the_saddle": "C–H 1.36 Å", "log10_prefactor": 12.5}, {"step": "CCHCHCHC* → cyclo[CCCHCHCH]*", "rev-vdW-DF2": [0.34, 1.15, 1.1, 3.2, 4.7], "r²SCAN+rVV10": [0.4, 1.26, 0.0, 2.3, 3.9], "optB88-vdW": [0.27, 1.08, 2.0, 3.9, 5.3], "RPBE": [0.35, 1.22, 0.4, 2.6, 4.2], "bonds_at_the_saddle": "C–C 2.25 Å", "log10_prefactor": 13.4}, {"step": "cyclo[CCCHCHCH]* + C2* → cyclo[C(CC)CCHCHCH]*", "rev-vdW-DF2": [-0.31, 1.35, -1.5, 1.0, 2.8], "r²SCAN+rVV10": [-0.23, 1.52, -3.2, -0.4, 1.5], "optB88-vdW": [-0.22, 1.39, -1.9, 0.7, 2.5], "RPBE": [-0.25, 1.41, -2.1, 0.5, 2.3], "bonds_at_the_saddle": "C–C 1.95 Å", "log10_prefactor": 12.9}, {"step": "CH3* → CH3(g)", "times": "5/2", "rev-vdW-DF2": [2.04, 2.04, -4.9, -1.3, 1.1], "r²SCAN+rVV10": [1.93, 1.93, -3.6, -0.3, 2.0], "optB88-vdW": [1.99, 1.99, -4.3, -0.9, 1.5], "RPBE": [1.58, 1.58, 0.1, 2.8, 4.6], "log10_prefactor": 16.6}, {"step": "2 CH* → C2H2*", "times": "1/4", "rev-vdW-DF2": [-1.17, 0.81, 3.3, 4.8, 5.9], "r²SCAN+rVV10": [-1.2, 0.86, 2.7, 4.4, 5.5], "optB88-vdW": [-1.25, 0.73, 4.1, 5.5, 6.5], "RPBE": [-1.05, 0.98, 1.5, 3.4, 4.7], "bonds_at_the_saddle": "C–C 2.18 Å", "log10_prefactor": 12.0}, {"step": "C2H2* → C2H2(g)", "times": "1/4", "rev-vdW-DF2": [2.75, 2.75, -11.4, -6.5, -3.0], "r²SCAN+rVV10": [3.1, 3.1, -15.1, -9.5, -5.6], "optB88-vdW": [2.6, 2.6, -9.8, -5.1, -1.8], "RPBE": [2.08, 2.08, -4.2, -0.5, 2.1], "log10_prefactor": 17.7}]}, {"dose": "H2", "sum": "cyclo[C(CC)CCHCHCH]* + 4/3 CCCHCCC* + 53/6 H2(g) → cyclo[C(CCH2)CHCHCHCH](g) + 4 C2H4(g)", "steps": [{"step": "CCCHCCC* → CCHCC* + C2*", "times": "4/3", "rev-vdW-DF2": [0.08, 1.44, -2.1, 0.5, 2.3], "r²SCAN+rVV10": [-0.07, 1.42, -1.9, 0.7, 2.5], "optB88-vdW": [0.15, 1.49, -2.6, 0.1, 2.0], "RPBE": [0.25, 1.6, -3.8, -0.9, 1.1], "bonds_at_the_saddle": "C–C 2.06 Å", "log10_prefactor": 13.2}, {"step": "CCHCC* → CHC* + C2*", "times": "4/3", "rev-vdW-DF2": [-0.16, 1.13, 0.9, 3.0, 4.4], "r²SCAN+rVV10": [-0.38, 1.1, 1.3, 3.3, 4.6], "optB88-vdW": [-0.18, 1.13, 1.0, 3.0, 4.5], "RPBE": [-0.03, 1.24, -0.2, 2.0, 3.6], "bonds_at_the_saddle": "C–C 2.02 Å", "log10_prefactor": 12.9}, {"step": "H2(g) → H2*", "times": "53/6", "rev-vdW-DF2": [-0.04, 0.0, 5.8, 5.7, 5.7], "r²SCAN+rVV10": [-0.04, 0.0, 5.8, 5.7, 5.7], "optB88-vdW": [-0.06, 0.0, 5.8, 5.7, 5.7], "RPBE": [0.01, 0.01, 5.8, 5.7, 5.7]}, {"step": "H2* → 2 H*, with no saddle by assumption", "times": "53/6", "note": "Many starts of H2* fell apart as they relaxed on the learned potential PET-MAD, so the simulation lets it split and rejoin with no saddle, beside any path that has one. DFT didn't test that.", "reaction_energy_eV": {"rev-vdW-DF2": -1.2, "r²SCAN+rVV10": -1.43, "optB88-vdW": -1.09, "RPBE": -1.04}}, {"step": "cyclo[C(CC)CCHCHCH]* + H* → cyclo[C(CCH)CCHCHCH]*", "rev-vdW-DF2": [-0.35, 1.01, 2.1, 4.0, 5.2], "r²SCAN+rVV10": [-0.3, 1.06, 1.5, 3.5, 4.8], "optB88-vdW": [-0.39, 1.04, 1.7, 3.6, 5.0], "RPBE": [1.02, 2.0, 3.9, 5.2], "bonds_at_the_saddle": "C–H 1.43 Å", "log10_prefactor": 12.8}, {"step": "cyclo[C(CCH)CCHCHCH]* + H* → cyclo[C(CCH)CHCHCHCH]*", "rev-vdW-DF2": [0.1, 0.65, 5.7, 6.9, 7.8], "r²SCAN+rVV10": [0.16, 0.67, 5.6, 6.8, 7.6], "optB88-vdW": [0.07, 0.69, 5.4, 6.6, 7.5], "RPBE": [0.16, 0.66, 5.6, 6.9, 7.7], "bonds_at_the_saddle": "C–H 1.53 Å", "log10_prefactor": 12.6}, {"step": "cyclo[C(CCH)CHCHCHCH]* + H* → cyclo[C(CCH2)CHCHCHCH]*", "rev-vdW-DF2": [0.01, 0.71, 4.1, 5.3, 6.2], "r²SCAN+rVV10": [0.05, 0.75, 3.6, 5.0, 5.9], "optB88-vdW": [0.07, 0.8, 3.1, 4.5, 5.5], "RPBE": [0.13, 0.92, 1.8, 3.5, 4.6], "bonds_at_the_saddle": "C–H 1.54 Å", "log10_prefactor": 11.6}, {"step": "cyclo[C(CCH2)CHCHCHCH]* → cyclo[C(CCH2)CHCHCHCH](g)", "rev-vdW-DF2": [3.07, 3.07, -12.2, -6.6, -2.7], "r²SCAN+rVV10": [3.54, 3.54, -17.2, -10.7, -6.2], "optB88-vdW": [2.74, 2.74, -8.6, -3.6, -0.2], "RPBE": [1.29, 1.29, 6.8, 9.1, 10.7], "log10_prefactor": 20.4}, {"step": "C2* + H* → CHC*", "times": "8/3", "rev-vdW-DF2": [0.0, 1.05, 1.8, 3.7, 5.0], "r²SCAN+rVV10": [0.06, 1.13, 1.0, 3.0, 4.5], "optB88-vdW": [0.0, 1.1, 1.3, 3.3, 4.7], "RPBE": [-0.08, 1.05, 1.8, 3.7, 5.1], "bonds_at_the_saddle": "C–H 1.48 Å", "log10_prefactor": 13.0}, {"step": "CHC* + H* → CH2C*", "times": "4", "rev-vdW-DF2": [0.04, 1.1, 1.3, 3.3, 4.8], "r²SCAN+rVV10": [0.23, 1.21, 0.1, 2.4, 3.9], "optB88-vdW": [-0.04, 1.11, 1.2, 3.2, 4.7], "RPBE": [-0.1, 1.03, 2.0, 3.9, 5.3], "bonds_at_the_saddle": "C–H 1.39 Å", "log10_prefactor": 13.0}, {"step": "CH2C* + H* → CH2CH*", "times": "4", "rev-vdW-DF2": [0.0, 0.53, 6.5, 7.5, 8.2], "r²SCAN+rVV10": [-0.02, 0.53, 6.4, 7.4, 8.1], "optB88-vdW": [0.02, 0.54, 6.4, 7.4, 8.1], "RPBE": [-0.02, 0.65, 5.2, 6.4, 7.2], "bonds_at_the_saddle": "C–H 1.51 Å", "log10_prefactor": 12.1}, {"step": "CH2CH* + H* → C2H4*", "times": "4", "rev-vdW-DF2": [-0.05, 0.63, 5.7, 6.9, 7.7], "r²SCAN+rVV10": [0.02, 0.66, 5.5, 6.7, 7.6], "optB88-vdW": [-0.14, 0.66, 5.4, 6.7, 7.5], "RPBE": [-0.14, 0.64, 5.7, 6.9, 7.7], "bonds_at_the_saddle": "C–H 1.52 Å", "log10_prefactor": 12.5}, {"step": "C2H4* → C2H4(g)", "times": "4", "rev-vdW-DF2": [1.34, 1.34, 3.1, 5.4, 7.0], "r²SCAN+rVV10": [1.57, 1.57, 0.6, 3.3, 5.2], "optB88-vdW": [1.24, 1.24, 4.1, 6.3, 7.7], "RPBE": [0.69, 0.69, 10.0, 11.1, 11.9], "log10_prefactor": 17.2}]}]}, "competing_reactions": {"fastest_steps_of_each_reactant_and_ligand": {"Ir(EtCp)(cod)*": [{"step": "Ir(EtCp)(cod)* → Ir(EtCp)(cod)(g)", "rev-vdW-DF2": [0.97, 0.97, 7.9, 9.6, 10.8], "r²SCAN+rVV10": [1.15, 1.15, 6.0, 8.0, 9.4], "optB88-vdW": [1.14, 1.14, 6.1, 8.2, 9.6], "RPBE": [-0.47, 0.0, 13.0, 13.1, 13.1], "log10_prefactor": 18.2}, {"step": "Ir(EtCp)(cod)* → Ir(cyclo[CH2CH2CHCHCH2CHCHCH])(EtCp)* + H*", "values": "as above"}, {"step": "Ir(EtCp)(cod)* → Ir(cyclo[C(CHCH3)CHCHCHCH])(cod)* + H*", "rev-vdW-DF2": [-1.44, 0.72, 5.7, 6.9, 7.8], "r²SCAN+rVV10": [-1.74, 0.6, 7.0, 8.0, 8.7], "optB88-vdW": [-1.17, 0.92, 3.5, 5.1, 6.2], "RPBE": [-0.08, 0.92, 3.6, 5.2, 6.3], "bonds_at_the_saddle": "C–H 1.51 Å", "log10_prefactor": 13.2}], "Al(CH3)2Cl*": [{"step": "Al(CH3)2Cl* → Al(CH3)Cl* + CH3*", "values": "as above"}, {"step": "Al(CH3)2Cl* → Al(CH3)2* + Cl*", "values": "as above"}, {"step": "Al(CH3)2Cl* → Al(CH3)2Cl(g)", "rev-vdW-DF2": [1.93, 1.93, -1.3, 2.1, 4.5], "r²SCAN+rVV10": [2.2, 2.2, -4.2, -0.3, 2.4], "optB88-vdW": [1.87, 1.87, -0.6, 2.7, 4.9], "RPBE": [0.87, 0.87, 10.0, 11.4, 12.4], "log10_prefactor": 19.1}], "H2*": [{"step": "H2* → 2 H*, with no saddle by assumption", "values": "as above"}, {"step": "H2* → H2(g)", "values": "as above"}, {"step": "H2* → 2 H*", "rev-vdW-DF2": [-1.2, 0.11, 10.2, 10.4, 10.5], "r²SCAN+rVV10": [-1.43, 0.03, 11.0, 11.0, 11.1], "optB88-vdW": [-1.09, 0.13, 10.0, 10.2, 10.3], "RPBE": [-1.04, 0.21, 9.1, 9.5, 9.8], "bonds_at_the_saddle": "H–H 0.77 Å", "log10_prefactor": 11.3}], "(EtCp)*": [{"step": "(EtCp)* → cyclo[C(CHCH3)CHCHCHCH]* + H*", "rev-vdW-DF2": [-0.41, 0.23, 11.5, 11.7, 11.9], "r²SCAN+rVV10": [-0.58, 0.16, 12.3, 12.4, 12.4], "optB88-vdW": [-0.3, 0.32, 10.6, 11.0, 11.2], "RPBE": [-0.27, 0.4, 9.8, 10.3, 10.6], "bonds_at_the_saddle": "C–H 1.45 Å", "log10_prefactor": 13.8}], "cod*": [{"step": "cod* → cyclo[CH2CH2CHCHCH2CHCHCH]* + H*", "rev-vdW-DF2": [-0.01, 0.8, 6.2, 7.4, 8.2], "r²SCAN+rVV10": [-0.1, 0.83, 6.0, 7.2, 8.1], "optB88-vdW": [0.05, 0.88, 5.4, 6.7, 7.7], "RPBE": [0.18, 0.93, 4.9, 6.3, 7.3], "bonds_at_the_saddle": "C–H 1.64 Å", "log10_prefactor": 14.4}, {"step": "cod* → cod(g)", "rev-vdW-DF2": [1.85, 1.85, -0.2, 3.1, 5.5], "r²SCAN+rVV10": [2.23, 2.23, -4.2, -0.2, 2.6], "optB88-vdW": [1.66, 1.66, 1.8, 4.8, 6.9], "RPBE": [0.12, 0.12, 13.0, 13.1, 13.1], "log10_prefactor": 19.4}], "CH3*": [{"step": "CH3* → CH2* + H*", "values": "as above"}, {"step": "CH3* → CH3(g)", "values": "as above"}]}, "the_precursor_alone": {"about": "One dose and purge of the precursor on the clean face at 400 °C, in rev-vdW-DF2's simulation.", "gases_given_off_less_taken_up_per_nm2": {"H2(g)": 7.4, "Ir(EtCp)(cod)(g)": -0.91}, "left_on_each_nm2": {"C2*": 1.3, "CCCHCHCC*": 0.59, "CCHCHCC*": 0.4, "CCHCHCCC*": 0.3, "cyclo[C(CC)CCHCHCH]*": 0.26, "CCHCHCHC*": 0.24}, "one_of_its_routes": "Ir(EtCp)(cod)(g) → Ir(s) + cyclo[C(CC)CCHCHCH]* + CCCHCHCC* + 8 H2(g) + C2*", "steps": [{"step": "Ir(EtCp)(cod)(g) → Ir(EtCp)(cod)*", "values": "as above"}, {"step": "Ir(EtCp)(cod)* → Ir(cyclo[CH2CH2CHCHCH2CHCHCH])(EtCp)* + H*", "values": "as above"}, {"step": "Ir(cyclo[CH2CH2CHCHCH2CHCHCH])(EtCp)* → Ir(EtCp)* + cyclo[CH2CH2CHCHCH2CHCHCH]*", "values": "as above"}, {"step": "cyclo[CH2CH2CHCHCH2CHCHCH]* → cyclo[CCH2CH2CHCHCHCH2CH]* + H*", "values": "as above"}, {"step": "cyclo[CCH2CH2CHCHCHCH2CH]* → cyclo[CCCH2CH2CHCHCHCH2]* + H*", "values": "as above"}, {"step": "cyclo[CCCH2CH2CHCHCHCH2]* → cyclo[CCCH2CHCHCHCHCH2]* + H*", "values": "as above"}, {"step": "Ir(EtCp)* → Ir(cyclo[C(CHCH3)CHCHCHCH])* + H*", "values": "as above"}, {"step": "cyclo[CCCH2CHCHCHCHCH2]* → cyclo[CCCH2CHCHCHCHCH]* + H*", "values": "as above"}, {"step": "Ir(cyclo[C(CHCH3)CHCHCHCH])* → Ir* + cyclo[C(CHCH3)CHCHCHCH]*", "values": "as above"}, {"step": "cyclo[CCCH2CHCHCHCHCH]* → cyclo[CCCH2CHCHCCHCH]* + H*", "values": "as above"}, {"step": "cyclo[CCCH2CHCHCCHCH]* → cyclo[CCCH2CHCCCHCH]* + H*", "values": "as above"}, {"step": "cyclo[CCCH2CHCCCHCH]* → cyclo[CCCHCHCCCHCH]* + H*", "values": "as above"}, {"step": "cyclo[C(CHCH3)CHCHCHCH]* → cyclo[C(CHCH2)CHCHCHCH]* + H*", "values": "as above"}, {"step": "cyclo[C(CHCH2)CHCHCHCH]* → cyclo[C(CCH2)CHCHCHCH]* + H*", "values": "as above"}, {"step": "cyclo[CCCHCHCCCHCH]* → CHCHCCCHCHCC*", "values": "as above"}, {"step": "cyclo[C(CCH2)CHCHCHCH]* → cyclo[C(CCH)CHCHCHCH]* + H*", "values": "as above"}, {"step": "cyclo[C(CCH)CHCHCHCH]* → cyclo[C(CCH)CCHCHCH]* + H*", "values": "as above"}, {"step": "CHCHCCCHCHCC* → CCCHCHCC* + C2H2*", "values": "as above"}, {"step": "cyclo[C(CCH)CCHCHCH]* → cyclo[C(CC)CCHCHCH]* + H*", "values": "as above"}, {"step": "C2H2* → CHC* + H*", "values": "as above"}, {"step": "CHC* → C2* + H*", "values": "as above"}, {"step": "2 H* → H2*, with no saddle by assumption", "times": "8", "values": "as above"}, {"step": "H2* → H2(g)", "times": "8", "values": "as above"}, {"step": "Ir* → Ir(s)", "values": "as above"}]}, "by_thermodynamics": {"about": "Each reactant's most favourable overall reaction by itself or with the film, whatever its rate, among the calculated solids and this network's gases, by rev-vdW-DF2's free energy at 300 °C.", "Ir(EtCp)(cod)": {"reaction": "Ir(EtCp)(cod)(g) → Ir(s) + 39/4 C(s) + 21/4 CH4(g)", "electronic energy, and free energy at 200, 300 and 400 °C with each gas at 1 bar, in eV": {"rev-vdW-DF2": [-5.79, -8.85, -9.42, -9.96], "r²SCAN+rVV10": [-5.97, -9.03, -9.59, -10.14], "optB88-vdW": [-5.98, -9.04, -9.61, -10.15], "RPBE": [-5.19, -8.25, -8.82, -9.37]}, "agreement": "The functionals agree on the sign at 300 °C, where they differ by up to 0.79 eV, or 8% of its mean size."}, "Al(CH3)2Cl": {"reaction": "1/3 IrAl(s) + Al(CH3)2Cl(g) → 1/3 AlCl3(s) + 1/3 IrAl3(s) + 1/2 C(s) + 3/2 CH4(g)", "electronic energy, and free energy at 200, 300 and 400 °C with each gas at 1 bar, in eV": {"rev-vdW-DF2": [-1.32, -1.18, -1.15, -1.12], "r²SCAN+rVV10": [-1.44, -1.29, -1.27, -1.24], "optB88-vdW": [-1.29, -1.14, -1.12, -1.09], "RPBE": [-0.86, -0.71, -0.69, -0.66]}, "agreement": "The functionals agree on the sign at 300 °C, where they differ by up to 0.58 eV, or 55% of its mean size."}, "H2": "none"}, "decomposition_in_the_gas": {"method": "Single points in Gaussian bases in our DFT code, on PBE0-D3(BJ) structures, for the single steps that a search with the learned potential OrbMol-v2 found likeliest. Saddles have transition-state theory's rates, and bonds that break without one a ceiling, from rejoining at every collision. The rates are for 10 Pa of the vapour in 100 Pa of N2, and are forward ones alone, so less is lost where the products rejoin. Surfaces, chains and routes of several steps aren't counted, and can be far faster. Against 5 measured rates of silanes' and aluminium alkyls' eliminations at high pressure, the rates were off by a mean factor of 18.1 in ωB97M-V, 19.8 in PBE0-D3(BJ) and 86.0 in r²SCAN-D4. As free-energy barriers, in ωB97M-V, 8 differences between them of over 0.2 eV (0.68 on average) were 29% off, and 100% had the right sign. So ωB97M-V missed our pass mark (tenfold, with differences under 50% off and 85% right in sign). No transition metal's rate was checked, nor the slowing at low pressure. These rates aren't in the simulation.", "Ir(EtCp)(cod)": {"fastest_at_400_°C": "Ir(EtCp)(cod) → Ir(cyclo[C(CH2)CHCHCHCH])(cod) + CH3", "doubts": ["A cyclic diene can pass its hydrogens to the metal and on to another ligand, or lose them as H2, in several steps, which the total lacks."], "log10 of a ceiling on the calculated channels' forward rate per second at 200, 300 and 400 °C": {"ωB97M-V": [-18.6, -12.0, -7.3], "PBE0-D3(BJ)": [-16.9, -10.6, -6.1], "r²SCAN-D4": [-13.4, -7.7, -3.7], "ωB97M(2)": [-18.9, -12.2, -7.5]}}, "Al(CH3)2Cl": {"fastest_at_400_°C": "Al(CH3)2Cl → Al(CH3)Cl + CH3", "doubts": ["Some of these results are doubtful; see the notes after them."], "log10 of a ceiling on the calculated channels' forward rate per second at 200, 300 and 400 °C": {"ωB97M-V": [-21.8, -14.8, -9.9], "PBE0-D3(BJ)": [-19.4, -12.7, -8.2], "r²SCAN-D4": [-18.0, -11.5, -7.2], "ωB97M(2)": [-21.3, -14.4, -9.6], "CCSD(T)": [-20.6, -13.8, -9.1]}, "notes_on_the_results": {"doubts": ["The splitting of Al2(CH3)4Cl2 isn't counted as decomposition. In ωB97M-V, 0.942% of the formula units in 10 Pa are single Al(CH3)2Cl at 100 °C, and 100% at 400 °C. The total lacks their reactions with each other, and the oligomers' own channels."]}}, "H2": {"fastest_at_400_°C": "H2 → 2 H", "log10 of a ceiling on the calculated channels' forward rate per second at 200, 300 and 400 °C": {"ωB97M-V": [-39.8, -31.6, -25.8], "PBE0-D3(BJ)": [-38.0, -30.1, -24.5], "r²SCAN-D4": [-39.4, -31.3, -25.6], "ωB97M(2)": [-39.8, -31.6, -25.8], "CCSD(T)": [-40.2, -31.9, -26.1]}}}}, "simulated_growth": {"about": "Simulated every 25 °C. Growth is the metal's atoms a nm² in the last cycle, and counts from 0.15. It's unlimited, as in chemical vapour deposition, if it's over 30 or if a dose of the precursor by itself still deposits over a quarter as much after 200 to 1,900 s of it, on the shared steps, which lack any traps or routes that this cycle's add. That deposit may then still be changing, by tenfold or more. What one reactant deposits otherwise is named at about that share, and etching is a net loss of the metal. Such rates assume an endless supply of gas. Self-limited growth needn't be saturated, since the cycle may clear the residues that stop a reactant by itself. A window is where growth is self-limited, the metal's share of the deposit is within 9 at.% of the film's, the precursor doesn't go on depositing with its residues, and no foreign solid is named. One is named only if it's favoured at the end of every dose (in unlimited growth, of the precursor's), among the elements and the incomplete set of compounds, nearly all binary, that were calculated. The face also has to hold over one atom a nm² of each of its foreign elements, even if only in whole ligands, so a solid may be favoured within a window too. Of several, the one that gains most for each of its atoms is named, though another may be more stable. Where the cycles swing, and no solid passes that test in all of them, one that passes it in over half of them is named. All four functionals put every checked deposition from a halide, a carbonyl or RuO4 too far uphill, by about half of its enthalpy's mean size, so a lack of growth, or etching, may be false even where they agree.", "doubt": "The precursor's carbon has no sink in the model's main runs, so any that stays shuts the face, and limits the growth by assumption. A lack of deposition by the precursor alone, or a window's upper end, is therefore no sign that it's stable. In the other limit, if its carbon can also become graphite with no barrier, which may be too easy, the precursor alone first goes on depositing at 400 °C in rev-vdW-DF2. Only bare C atoms and chains become graphite, so any other fragments can jam the face, and delay that by over 100 K. Near or below the simulated amounts of AlCl*, DFT's layers rebuild the face or react, so their saturation is unsure, and a real face may go on reacting.", "rev-vdW-DF2": {"outcomes": {"50 to 300 °C": "no growth of IrAl", "325 °C": "no growth of IrAl, with solid C favoured", "350 to 375 °C": "no growth of IrAl", "400 to 475 °C": "no growth of IrAl, with solid C favoured", "500 to 525 °C": "self-limited growth, off the film's composition, with solid C favoured", "550 to 650 °C": "self-limited growth, off the film's composition"}, "°C": [100, 150, 200, 250, 300, 350, 400], "Ir in a cycle": [0, 0, 0.018, 0.016, 0, 0, 0], "Al in a cycle": [0, 0.0075, 0.06, 0.051, 0.068, 0.046, 0.062], "Ir from the precursor alone, with no sink for its carbon": [0, 0, 0, 0, 0, 0, 0], "Ir from the precursor alone, if its residues can form solids, and its carbon graphite, with no barrier": [0, 0, 0, 0, 0.0091, 0.014, 0.23], "still_changing_in_the_last_cycle": "175 to 300 and 425 to 450 °C", "C left in broken ligands by its first dose": [19, 18, 16, 14, 13, 13, 14], "at_400_°C_where_the_cycles_give_no_growth": {"left_on_each_nm2": {"AlCl*": 6.5, "Al*": 5.8, "CCCHCHCC*": 1.6, "CCHCHCC*": 1.1}, "most_limiting_step": "None was confirmed. Making Ir(EtCp)(cod)* → Ir(cyclo[CH2CH2CHCHCH2CHCHCH])(EtCp)* + H* ten times faster both ways raises the growth a few cycles later from 0.0026 to 0.02, the most of 63 tried that pile up no residue, but that gain fades. Over the last 20 of 200 more cycles the mean growth is 2.8e-06 with that haste, and 0.0025 without. No other step was followed so long."}}, "r²SCAN+rVV10": {"outcomes": {"50 to 325 °C": "no growth of IrAl", "350 to 375 °C": "no growth of IrAl, with solid C favoured", "400 °C": "no growth of IrAl", "425 °C": "no growth of IrAl, with solid Al4C3 favoured", "450 °C": "no growth of IrAl", "475 to 500 °C": "no growth of IrAl, with solid C favoured", "525 to 600 °C": "self-limited growth", "625 to 650 °C": "self-limited growth, off the film's composition"}, "°C": [100, 150, 200, 250, 300, 350, 400], "Ir in a cycle": [0, 0, 0.011, 0.063, 0.015, 0, 0], "Al in a cycle": [0, 0, 0, 0.063, 0.019, 0.082, 0], "Ir from the precursor alone, with no sink for its carbon": [0, 0, 0, 0.0074, 0, 0, 0], "Ir from the precursor alone, if its residues can form solids, and its carbon graphite, with no barrier": [0, 0, 0, 0.008, 0, 0, 0], "still_changing_in_the_last_cycle": "250 to 300 and 375 to 500 °C", "C left in broken ligands by its first dose": [19, 19, 19, 19, 18, 16, 17], "at_400_°C_where_the_cycles_give_no_growth": {"left_on_each_nm2": {"Al*": 11, "AlCl*": 7.4, "CCCHCHCC*": 3.3, "CCHCHCHC*": 0.089}, "most_limiting_step": "C2H2* → C2H2(g), in the dose and purge of Al(CH3)2Cl. Its barrier on the bare face is 3.10 eV. Made ten times faster both ways, it raises the growth a few cycles later from 2.9e-06 to 1.3e-05, the most of 3 tried that pile up no residue. Over the last 20 of 200 more cycles the mean growth is 9.3e-05 with that haste, and 1.8e-06 without."}}, "optB88-vdW": {"outcomes": {"50 to 200 °C": "no growth of IrAl", "225 to 275 °C": "no growth of IrAl, with solid C favoured", "300 to 325 °C": "no growth of IrAl", "350 °C": "no growth of IrAl, with solid Al4C3 favoured", "375 to 425 °C": "no growth of IrAl, with solid C favoured", "450 to 475 °C": "no growth of IrAl, with solid C favoured; a dose converts or removes nearly all of the main solid within reach, so the amounts may depend on that assumed depth", "500 °C": "self-limited growth, off the film's composition, with solid C favoured; a dose converts or removes nearly all of the main solid within reach, so the amounts may depend on that assumed depth", "525 °C": "self-limited growth, off the film's composition", "550 to 650 °C": "self-limited growth, off the film's composition; a dose converts or removes nearly all of the main solid within reach, so the amounts may depend on that assumed depth"}, "°C": [100, 150, 200, 250, 300, 350, 400], "Ir in a cycle": [0, 0, 0, 0, 0.011, 0.04, 0.024], "Al in a cycle": [0, 0.023, 0.036, 0.014, 0.094, 0.12, 0.077], "Ir from the precursor alone, with no sink for its carbon": [0, 0, 0, 0, 0, 0, 0], "Ir from the precursor alone, if its residues can form solids, and its carbon graphite, with no barrier": [0, 0, 0, 0, 0.0061, 0.029, 0.48], "still_changing_in_the_last_cycle": "125 to 275 and 400 °C", "C left in broken ligands by its first dose": [12, 16, 18, 17, 17, 16, 15], "at_400_°C_where_the_cycles_give_no_growth": {"left_on_each_nm2": {"Al*": 4.9, "AlCl*": 1.6, "AlH*": 1.5, "CCHCHCC*": 1.5}, "most_limiting_step": "None was confirmed. Making Ir(EtCp)(cod)* → Ir(cyclo[CH2CH2CHCHCH2CHCHCH])(EtCp)* + H* ten times faster both ways raises the growth a few cycles later from 0.024 to 0.11, the most of 67 tried that pile up no residue, but that gain fades. Over the last 20 of 200 more cycles the mean growth is 4.2e-06 with that haste, and 0.024 without. No other step was followed so long."}}, "RPBE": {"outcomes": {"50 °C": "no growth of IrAl, with solid C favoured", "75 to 200 °C": "no growth of IrAl", "225 to 500 °C": "no growth of IrAl, with solid C favoured", "525 to 650 °C": "no growth of IrAl"}, "°C": [100, 150, 200, 250, 300, 350, 400], "Ir in a cycle": [0, 0, 0, 0, 0, 0, 0], "Al in a cycle": [0, 0, 0.07, 0.011, 0.0071, 0, 0], "Ir from the precursor alone, with no sink for its carbon": [0, 0, 0, 0, 0, 0, 0], "Ir from the precursor alone, if its residues can form solids, and its carbon graphite, with no barrier": [0, 0, 0, 0, 0, 0, 0], "still_changing_in_the_last_cycle": "200 to 300 °C", "where_the_layer_swings_from_cycle_to_cycle_so_that_the_last_ones'_mean_is_given": "400 to 425 °C", "C left in broken ligands by its first dose": [0, 0, 0, 0, 0, 0, 0], "at_400_°C_where_the_cycles_give_no_growth": {"left_on_each_nm2": {"Al*": 4.0, "AlCl*": 2.7, "CCCHCHCC*": 2.2, "CCHCHCHC*": 1.1}}}, "rev-vdW-DF2, if every adsorbate crowds every other": {"50 to 250 °C": "no growth of IrAl", "275 to 525 °C": "no growth of IrAl, with solid C favoured", "550 to 650 °C": "no growth of IrAl"}, "rev-vdW-DF2, if a metal atom can join or leave the film with one halogen, as at a kink": {"50 to 300 °C": "no growth of IrAl", "325 °C": "no growth of IrAl, with solid C favoured", "350 to 375 °C": "no growth of IrAl", "400 to 475 °C": "no growth of IrAl, with solid C favoured", "500 to 525 °C": "self-limited growth, off the film's composition, with solid C favoured", "550 to 650 °C": "self-limited growth, off the film's composition"}}, "one_simulated_cycle": {"about": "Cycle 77 of rev-vdW-DF2's simulation at 500 °C, on each nm². Only the largest amounts are given.", "doses": [{"dose": "Ir(EtCp)(cod)", "gases_given_off_less_taken_up": {"H2(g)": 2.3, "Ir(EtCp)(cod)(g)": -0.26}, "left_after_its_purge": {"Al*": 5.4, "C2*": 2.5, "AlCl*": 1.9, "CCCHCCC*": 0.31, "CCHCHCC*": 0.12, "CCHCHCCC*": 0.079}, "change_in_solids": {"IrAl(s)": 0.35, "IrAl3(s)": -0.095}}, {"dose": "Al(CH3)2Cl", "gases_given_off_less_taken_up": {"H2(g)": 47, "Al(CH3)2Cl(g)": -46, "AlCl(g)": 45, "CH3(g)": 44, "C2H2(g)": 14, "Al(CH3)Cl2(g)": 0.14, "AlCl3(g)": 0.12}, "left_after_its_purge": {"Al*": 4.0, "Al(CH3)*": 3.9, "AlCl*": 2.0, "cyclo[C(CC)CCHCHCH]*": 1.3, "CCCHCHCC*": 1.1, "CCCHCCC*": 0.6}, "change_in_solids": {"IrAl(s)": 0.98, "IrAl3(s)": -0.92, "Ir2Al9(s)": -0.034}}, {"dose": "H2", "gases_given_off_less_taken_up": {"H2(g)": -14, "C2H4(g)": 6.8, "CH4(g)": 4.2, "cyclo[C(CCH2)CHCHCHCH](g)": 0.54, "cyclo[C(CHCH3)CHCHCHCH](g)": 0.12, "C2H2(g)": 0.057, "AlCl(g)": 0.034}, "left_after_its_purge": {"Al*": 5.5, "C2*": 2.2, "AlCl*": 1.9}, "change_in_solids": {"IrAl(s)": -1.1, "IrAl3(s)": 1.1, "Ir2Al9(s)": 0.036}}]}, "simulated_window_up_to_400_°C": {"rev-vdW-DF2": "none", "r²SCAN+rVV10": "none", "optB88-vdW": "none", "RPBE": "none", "agreement": "No functional has one.", "rev-vdW-DF2, if every adsorbate crowds every other": "none", "rev-vdW-DF2, if a metal atom can join or leave the film with one halogen, as at a kink": "none"}}